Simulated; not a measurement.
{"material": "amorphous Bi₄₆W₄₀Te₁₄ oxide", "nominal_atomic_percent": {"Bi": 14.51, "O": 68.45, "Te": 4.42, "W": 12.62}, "how_its_cells_were_made": "The learned potential PET-MAD-S 1.6 cooled 6 melts of about 99 atoms (starting temperature 3900 to 4300 K) at 86 to 94 K/ps, with its pressure corrected to DFT's, to 45% of their starting temperature, and then to 300 K in a few ps. VASP, in r²SCAN+rVV10 without spin, then relaxed each glass's atoms and volume at 0 K. Springs kept the hot anions from pairing. So fast a quench leaves more disorder than a real glass has, and the composition may really crystallise or unmix.", "cell": "Number 5 of 6. One cell's values scatter about the glass's.", "atoms_in_the_cell": {"Bi": 14, "O": 68, "Te": 4, "W": 13}, "structure": {"method": "A learned potential's quench, last relaxed in r²SCAN+rVV10 by our DFT code.", "cubic_cell_side_angstrom": 12.041, "positions_angstrom": {"Bi": [[1.94, 4.25, 11.88], [10.12, 3.28, 11.31], [0.81, 0.9, 12.01], [0.69, 2.23, 8.28], [5.76, 7.73, 11.46], [0.84, 6.45, 3.32], [1.64, 11.23, 4.43], [4.49, 1.82, 11.81], [11.5, 7.77, 7.01], [6.95, 10.28, 5.32], [2.36, 5.24, 6.34], [2.7, 3.14, 3.12], [8.89, 4.11, 3.28], [7.22, 2.04, 8.69]], "O": [[10.25, 5.53, 11.09], [9.6, 5.09, 1.53], [7.71, 1.21, 10.74], [8.33, 9.29, 3.9], [5.22, 2.0, 4.08], [7.23, 8.34, 6.75], [2.79, 7.79, 3.3], [4.72, 11.76, 5.8], [4.27, 5.39, 10.04], [11.65, 0.44, 1.67], [2.28, 4.16, 8.51], [3.78, 10.56, 3.55], [0.73, 6.89, 5.49], [1.56, 4.68, 4.4], [8.71, 7.57, 1.77], [4.57, 0.55, 1.82], [9.86, 7.74, 5.66], [3.8, 6.9, 5.72], [9.67, 2.48, 1.78], [9.6, 8.52, 8.38], [4.42, 4.13, 0.74], [3.42, 1.71, 7.88], [11.05, 1.2, 7.27], [0.68, 2.36, 3.55], [6.37, 11.55, 3.66], [7.02, 9.17, 0.33], [8.27, 6.01, 8.21], [8.99, 0.0, 0.73], [1.03, 0.03, 9.17], [10.87, 7.88, 3.17], [2.87, 0.86, 4.08], [2.46, 2.2, 0.81], [10.99, 3.5, 9.16], [1.72, 4.73, 1.87], [1.85, 10.77, 0.82], [10.33, 2.4, 4.78], [5.48, 6.79, 1.44], [0.46, 3.43, 6.4], [11.42, 11.95, 4.63], [9.06, 12.01, 8.81], [8.49, 3.84, 9.57], [11.02, 4.84, 3.93], [2.15, 9.64, 10.25], [8.86, 11.75, 5.82], [2.65, 9.46, 5.69], [3.51, 10.99, 8.19], [9.71, 8.03, 11.62], [5.78, 1.92, 6.75], [10.87, 5.83, 7.74], [5.51, 2.81, 9.67], [8.39, 6.19, 3.97], [0.17, 3.01, 11.74], [3.46, 3.42, 5.49], [5.92, 0.15, 8.54], [7.53, 6.06, 11.69], [4.82, 4.36, 7.48], [6.97, 4.27, 2.09], [9.17, 3.69, 6.88], [8.99, 10.3, 10.92], [4.56, 4.99, 3.45], [6.99, 8.29, 9.6], [3.12, 2.81, 10.47], [4.27, 9.24, 0.11], [11.19, 10.34, 6.89], [5.45, 8.81, 4.56], [1.55, 11.9, 6.51], [3.67, 11.96, 11.03], [10.64, 0.98, 10.81]], "Te": [[9.87, 0.67, 2.24], [8.83, 9.38, 0.67], [5.34, 3.29, 5.52], [1.59, 10.72, 8.04]], "W": [[5.4, 5.08, 1.91], [4.65, 0.12, 3.53], [9.28, 7.74, 3.93], [3.01, 10.37, 11.59], [9.1, 0.05, 10.55], [11.79, 3.36, 4.71], [3.71, 8.38, 4.72], [4.04, 3.95, 9.08], [10.59, 11.86, 6.21], [9.65, 4.56, 8.28], [8.01, 7.8, 8.23], [4.5, 0.37, 7.47], [9.15, 6.34, 0.27]]}}, "density": {"method": "The volume that VASP's r²SCAN+rVV10 gave after the learned potential's quench.", "known_error": "It was 4% from the measured density (root mean square) in 45 oxide glasses and dense films.", "g_per_cm3": 6.58}, "thermal_conductivity": {"method": "Calculated by the harmonic theory of Allen and Feldman, in r²SCAN+rVV10 without spin, by our plane-wave PAW DFT code. That relaxed the cell's atoms again at its volume, to 0.003 eV/Å, and found its force constants by perturbation theory, at 500 eV and Γ. They were interpolated to 4×4×4 wavevectors, with the long-ranged forces of the Born charges. A mode's diffusivity sums its couplings to the others by the heat flux, and we gave that sum's delta function a Gaussian's standard deviation of 0.92 meV, which is four spacings of the lower half of the modes. The modes have Bose–Einstein statistics, and the structure is frozen at every temperature. Anharmonicity, the long free paths of sound waves, any electrons' heat and a film's interfaces are left out.", "known_error": "It usually reads low, and it failed its check on films. For about 55 bulk oxide glasses at room temperature, it gave a median 0.8 of the measured value, and 0.65 to 1.1 for eight in ten. About a quarter of those were measured as diffusivities, which we multiplied by our own heat capacities. For 19 oxide and nitride films the median was 0.8 too, but that range was 0.5 to 1.6, and it predicted the changes between one laboratory's films no better than assuming none. In–Zn and In–Ga–Zn oxides read 0.45 to 0.75, and no oxide of Hf or Zr could be checked. Other temperatures are nearly unchecked, and the cold values can be much lower still, as Si₃N₄'s was at 100 K.", "cautions": ["Some of these results are doubtful; see the notes after them."], "at_300_k_w_per_m_k": 0.391, "along_x_y_and_z_at_300_k_w_per_m_k": [0.371, 0.426, 0.376], "by_temperature_w_per_m_k": {"100 K": 0.24, "150 K": 0.299, "200 K": 0.339, "250 K": 0.368, "300 K": 0.391, "400 K": 0.421, "500 K": 0.44, "600 K": 0.451}, "notes_on_the_results": {"cautions": ["In this cell, some interpolated modes away from Γ are imaginary, and are left out."]}}, "dielectric_response": {"method": "Perturbation theory in r²SCAN+rVV10 by our DFT code, on a shifted 2×2×2 mesh, with the ions' part from the harmonic modes at Γ. One soft mode can dominate that part in a cell.", "known_error": "These weren't themselves checked against measurements. In 356 oxide cells both constants were a median 2% above those of a method in VASP, whose static constant erred by about 25% against measured oxides. That one was 1.6 to 1.8 times too high for five of nine films with much La or Zr, and only 0.4 to 0.6 of the four highest measured constants, those of Nb₂O₅, SrTa₂O₆, LaLuO₃ and a bismuth borate.", "electronic_dielectric_constant": 3.96, "static_dielectric_constant": 22.0, "mean_born_charges_e": {"Bi": 4.47, "O": -2.1, "Te": 3.9, "W": 4.99}}, "run_times": ["r²SCAN+rVV10 relaxation, perturbation theory with a field and Allen–Feldman sums in our DFT code (99 atoms): 791 s on 16 vCPUs (AMD EPYC)."]}